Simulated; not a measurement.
{"series": "Metals at charge +2 in amorphous Nb₂O₅", "what_changes": "the metal", "about": "These values are gathered from the members' own records, and the series may have further members that aren't given here. A pair of members is compared in the methods that have both. The methods disagree on it if two put it in opposite orders, each by more than any stated margin, and it's otherwise too close to tell if one is within that margin. Signs are counted likewise. A percentage is null where the mean size is within the margin. Agreement between methods doesn't show that they're right.", "quantities": [{"quantity": "the barrier to moving 10 Å from the lowest site, in eV", "methods_and_checks": ["Plane-wave PAW DFT, at Γ, as means over one to four periodic amorphous cells. The cells were quenched by a learned potential, or built by bond switching with an assumed chemistry and annealed by one, and then relaxed by DFT. r²SCAN found the structures. The other methods are single points at its lowest sites and its one or two highest tops, and may themselves prefer others. DD-PBE0 is PBE0 with 1/ε∞ of exact exchange. The guest is one added atom, and a charge is the whole cell's. The barriers missed their check, as singly charged ions' barriers in SiO₂ and As₂Se₃ were about a quarter too low, and most other films and charges are unchecked. Cells scatter by about 20%, and barriers over 2.8 eV are usually too high, as lower chains are missed."], "members": [{"member": "Be", "r²SCAN": 1.81, "r²SCAN+rVV10": 1.81, "PBEsol": 1.76, "HSE06": 1.84, "DD-PBE0": 1.83}, {"member": "Mg", "r²SCAN": 1.63, "r²SCAN+rVV10": 1.64, "PBEsol": 1.44, "HSE06": 1.5, "DD-PBE0": 1.53}, {"member": "Ca", "r²SCAN": 2.21, "r²SCAN+rVV10": 2.21, "PBEsol": 1.84, "HSE06": 2.11, "DD-PBE0": 2.13}, {"member": "Mn", "note": "Some have doubts on their state or path.", "r²SCAN": 1.4, "r²SCAN+rVV10": 1.42, "PBEsol": 1.18, "HSE06": 1.37}, {"member": "Co", "r²SCAN": 1.42, "r²SCAN+rVV10": 1.44, "PBEsol": 1.63, "HSE06": 1.42, "DD-PBE0": 1.38}, {"member": "Ni", "r²SCAN": 1.43, "r²SCAN+rVV10": 1.46, "HSE06": 1.33, "DD-PBE0": 1.32}, {"member": "Cu", "note": "Some have doubts on their state or path.", "r²SCAN+rVV10": 1.56, "PBEsol": 1.33, "HSE06": 1.64, "DD-PBE0": 1.63}, {"member": "Zn", "PBEsol": 0.98, "HSE06": 1.12, "DD-PBE0": 1.11}, {"member": "Sr", "note": "Some have doubts on their state or path.", "r²SCAN": 2.86, "r²SCAN+rVV10": 2.86, "PBEsol": 2.53, "HSE06": 2.84, "DD-PBE0": 2.81}, {"member": "Pd", "note": "Some have doubts on their state or path.", "r²SCAN": 2.1, "r²SCAN+rVV10": 2.1, "PBEsol": 1.85, "DD-PBE0": 2.13}, {"member": "Cd", "r²SCAN": 1.93, "r²SCAN+rVV10": 1.93, "PBEsol": 1.63, "DD-PBE0": 1.8}, {"member": "Ba", "note": "Some have doubts on their state or path.", "r²SCAN": 3.31, "r²SCAN+rVV10": 3.29, "PBEsol": 3.04, "HSE06": 3.41, "DD-PBE0": 3.37}, {"member": "Pt", "r²SCAN": 2.71, "r²SCAN+rVV10": 2.74, "PBEsol": 2.57, "HSE06": 2.57, "DD-PBE0": 2.59}, {"member": "Pb", "r²SCAN": 3.03, "r²SCAN+rVV10": 3.02, "PBEsol": 2.68, "HSE06": 3.0, "DD-PBE0": 2.99}]}]}